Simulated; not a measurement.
{"formula": "LaNiRh2Ga4", "space_group": "R-3m", "property": "optical response and colour of a metal", "method": {"name": "r²SCAN", "program": "dft", "known_error": "In our tests on 21 metals, its reflectance near 633 nm missed the measured one by 4 percentage points in the median, but by 19 to 28 in copper, TiN and AuAl₂, and in an earlier test by 38 in VN."}, "notes": ["The spectrum is that of independent particles, without local fields or spin–orbit coupling. The free electrons' damping isn't calculated, but taken as 0.1 eV. The transitions between bands are smeared by 0.1 eV, and their lifetimes, which would smooth peaks and dips, are left out.", "A reflectance is a flat surface's at normal incidence, and the colour is that of its mirror reflection in daylight. They and ε are means over polarisations. The film is free-standing and has that mean ε, and the sunlight is AM1.5G. The sphere is far smaller than the wavelength, and a value for a range is a mean over photon energy.", "r²SCAN misplaces the f levels of La, so the transitions from or to them are unreliable.", "The lowest plasmon is taken as the first energy at which ε₁ rises through zero with an ε₂ under 2, or under 5 if that zero is sharp. The strongest peak of energy loss can lie far higher. Over 8 eV ε₁ often grazes zero, so the plasmon can be many eV wide, and another zero could have counted. Its energy hasn't been tested against measurement."], "values": {"unscreened_plasma_energy_of_free_electrons_eV": 4.48, "least_unscreened_plasma_energy_over_polarisations_eV": 2.67, "polarisation_of_plasmon_and_onset": "across c", "lowest_plasmon_eV": 14.19, "interband_onset_eV": null, "reflectance_percent": {"450 nm": 46, "550 nm": 48, "633 nm": 52, "650 nm": 53}, "permittivity_at_633_nm": {"ε1": -2.6, "ε2": 15}, "interband_ε2": {"0.5 eV": 38, "0.75 eV": 53, "1 eV": 43, "1.25 eV": 23, "1.5 eV": 16, "2 eV": 14, "3 eV": 11, "5 eV": 7.3}, "plasmonic_quality_−ε1/ε2_at_633_nm": 0.18, "colour_CIELAB": {"L*": 75, "a*": 1, "b*": 3, "C*": 3}, "sunlight_absorbed_by_an_opaque_piece_percent": 42, "daylight_through_a_10_nm_film_percent": 32, "width_of_hyperbolic_range_eV": 0.0, "absorption_of_a_small_sphere_in_water_um2_per_um3": {"400 to 700 nm": 20, "700 to 1350 nm": 6.2}, "mean_interband_ε2_from_800_to_2500_nm": 36}, "structure": {"cell": {"a": 4.196, "c": 26.7}, "sites": [["La", "3a", 0, 0, 0], ["Ni", "3b", 0, 0, 0.5], ["Rh", "6c", 0, 0, 0.227], ["Ga", "6c", 0, 0, 0.1326], ["Ga", "6c", 0, 0, 0.4068]], "relaxed_in": "r²SCAN", "starting_structure": "a calculated one from the Alexandria database"}, "ground_state": {"method": "r²SCAN", "program": "dft", "energy_above_hull_meV_per_atom": 58, "magnetic_order": "none"}, "notes_on_the_results": {"notes": ["The free electrons' plasma energy is 4.48 eV (5.2 across c and 2.7 along c). The plasmon is given for light polarised across c, where the crystal conducts best. That polarisation's ε₁ first rises through zero at 3.82 eV, but with an ε₂ of 6.3 that is too damped to count as a plasmon. The lowest zero that is sharp, or has little loss, is the plasmon at 14.19 eV.", "Up to 8 eV, the mean ε₂ of the transitions between bands has local peaks of 58 at 0.8 eV and 9.9 at 7.1 eV. For light polarised across c, the ε₂ of the transitions between bands is already over 1 at 0.3 eV, the lowest energy that is looked at, so no onset is given. A clear window, in which it stays under 1 just above the plasmon, is looked for only where the plasmon lies under 5 eV.", "At 633 nm, by axis, ε is −4.4 + 15i across c and 1.1 + 14i along c. Depending on the polarisation, it reflects 56% across c and 46% along c, a contrast of 10 points.", "Between 0.5 and 5 eV, a small sphere of it in water absorbs with its most prominent peak at 3.68 eV, where its cross-section for each volume is 46 μm² per μm³ and ε is −1.1 + 6.7i for the polarisation that absorbs most. The sphere's plasmon needs ε₁ near −3.5 and a small ε₂.", "From 1.84 eV to 3.81 eV, ε₁ is negative for one polarisation and positive for another, and that is the widest of several such stretches. But to count as hyperbolic it has to be larger in size than ε₂ in both, and no such range is 0.05 eV wide. Within that stretch it comes nearest at 2.65 eV, where ε is −2.6 + 12i across c and 2.4 + 11i along c."]}, "run_times": {"this_property": ["r²SCAN single point with independent-particle optics (8 atoms, 512 k-points, 127 bands, k·p interpolation between the k-points): 1.8 min on 4 vCPUs (AMD EPYC)."]}}